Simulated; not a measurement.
{"material": "amorphous SiO₂/largely crystalline HfO₂ with an oxide layer of Tm, at 3.6×10¹⁴ cations/cm²", "family": "thinner and thicker dipole layers between amorphous silica and largely crystalline hafnia", "design": {"dopant": "Tm", "codopant": null, "share": 50, "cations": 4}, "added_cations_1e14_per_cm2": {"Tm": 3.63}, "method": "Learned potentials made this structure. NEP89 quenched the two films, and PET-MAD relaxed them, and then, with every mass set to 25 u, melted the middle of the stack at 5000 K, held it at 3200 K for 4.5 ps, cooled it to 1400 K in 9 ps and then to 100 K, and relaxed it. r²SCAN in our DFT code at 500 eV (PAW, Γ point, dipole correction) then relaxed it for up to 12 steps, towards 0.12 eV/Å. Atoms tagged 0 stayed where the potentials put them, and those tagged 2 moved as one body. The undoped stacks' and crystalline oxides' values were calculated beforehand in our DFT code, with the same PAW files. A threshold shift is the vacuum step of a blank, which is the same stack with a layer of HfO₂, less this stack's. The learned potential is poor for open 4f shells, so it melted Lu in place of Tm, and only the DFT relaxation tells the two apart. There Tm is trivalent, with its 4f electrons held in the core, so their levels are left out of the gap. The blank's layer has as many cations as this one. What HSE06 adds to the blank is taken from a blank with eight. No cell was tested for whether bonds still join the silica to the hafnia.", "check_against_measurements": "At this dose the method failed its check. With La, Al and Y, mean shifts from the blank were 0.165 V off, where predicting no shift gives 0.166, though the three came out in the measured order. From the stack with no layer, which wasn't the check's zero, they were 0.05 V off. The measured values were interpolated or scaled from other doses, and the other elements and quantities are unchecked at this one. No measured shift was compared for Tm.", "limits": "There is no silicon channel, gate metal or fixed charge, and the layer was put at the interface by hand. The potentials have no explicit long-range electrostatics. PET-MAD's energies favour large dipoles more than r²SCAN's do, so it probably exaggerates differences between layers. The slab's free faces can set its gap. The melt's height is fixed by an assumed volume for each oxide, which the added thickness mostly repeats.", "note": "This is one small glass. Its step scatters from glass to glass by 0.6 to 1.2 V, depending on the layer, so only the mean of many is a prediction. A state's shares are as our DFT code divides it among the atoms, and another division would give other shares.", "caution": "Some of these results are doubtful; see the notes after them.", "zero_of_the_shifts": "The blank only adds HfO₂ to HfO₂, which should shift nothing, yet its vacuum step lies 0.21 ± 0.05 V from that of the stack with no layer, for an unknown cause. So the zero of these shifts is unsure by about that much, and those from the blank were mostly more negative than the measured ones. This layer's mean shift is negative from the blank and positive from the stack with no layer, so the calculation doesn't show which way it moves a threshold.", "threshold_shift_of_all_cells_V": {"mean": -0.012, "standard_error": 0.068, "cells": 128, "mean_from_the_stack_with_no_layer": 0.201}, "r2SCAN": {"vacuum_step_hafnia_less_silica_eV": -2.361, "slab_gap_eV": 3.208, "highest_filled_state_shares": {"O": 0.95, "Si": 0.04, "Hf": 0.0, "Tm": 0.01}, "lowest_empty_state_shares": {"O": 0.39, "Si": 0.0, "Hf": 0.61, "Tm": 0.0}, "threshold_shift_V": 0.79, "largest_force_left_eV_per_angstrom": 0.071, "dopants": {"Tm": {"effective_coordination_number": 4.88, "oxygen_bond_angstrom": 2.183, "share_of_its_oxygens_on_Si": 0.82, "share_of_its_oxygens_on_Hf": 0.47}}, "Si_O_Si_bridges": 40, "oxygens_on_one_Si": 16, "O_O_bonds": 0}, "structure_from_the_learned_potentials": {"cell_angstrom": [10.5, 10.5, 28.0], "elements": "O O O O O Si Si O O O O O O O Si O O Si O O O Si Si Si Si O O Si O O O Si O Si O O O O O O O Si O O O Si O Si O O Si Si O O Si O Si O O Si Si O O O Si O Si O O Si O Si Hf Hf Hf Hf Hf O O O O Hf O O Hf O Hf Hf Hf O O O O Hf O Hf O O O O O O O O O O O O O O O Hf Hf O Hf O Hf O O O Hf O Hf O O O O Hf O Hf O Hf Hf Hf O O O O O O O O O Hf Tm O Tm O O O O O Tm Tm", "tags": "1110111100111110000111101000101100000110110110000100000100101100011000012121212121222121221112221112222122112112122122121111221111112122122122111111111111", "positions_angstrom": [[0.408, 0.556, 9.593], [2.197, 5.538, 12.514], [2.403, 4.791, 10.107], [6.349, 4.383, 5.884], [6.912, 9.113, 9.124], [3.024, 8.538, 15.359], [2.899, 6.008, 11.116], [6.08, 0.647, 13.176], [3.03, 7.819, 6.236], [0.044, 4.913, 8.615], [8.013, 0.945, 10.835], [2.248, 9.952, 15.476], [10.372, 0.025, 12.461], [7.226, 2.944, 12.39], [0.42, 1.544, 12.456], [4.617, 9.996, 6.405], [5.6, 1.878, 5.89], [1.66, 4.864, 8.671], [2.139, 3.711, 7.639], [5.147, 2.019, 10.511], [7.025, 6.444, 12.246], [1.93, 0.929, 10.062], [2.46, 8.72, 9.551], [7.954, 4.515, 6.148], [5.896, 6.952, 11.147], [3.749, 8.804, 8.585], [10.024, 2.492, 7.57], [2.183, 3.877, 6.018], [3.025, 1.646, 9.048], [4.959, 3.397, 7.964], [1.034, 2.102, 13.842], [7.95, 7.164, 13.379], [3.728, 3.622, 5.588], [8.817, 10.15, 6.284], [9.662, 0.844, 5.553], [1.021, 2.878, 5.422], [1.15, 9.013, 8.583], [9.282, 9.982, 18.935], [6.403, 6.635, 9.636], [2.187, 6.271, 8.076], [9.449, 2.263, 16.322], [6.234, 2.235, 13.483], [5.723, 0.973, 8.363], [9.607, 8.878, 10.403], [2.398, 7.419, 10.502], [6.803, 7.678, 8.435], [1.872, 5.429, 5.609], [10.202, 9.527, 9.067], [5.679, 7.827, 7.266], [2.036, 7.215, 15.458], [5.149, 3.364, 6.336], [10.038, 2.383, 5.942], [9.385, 9.998, 7.786], [8.171, 4.303, 7.764], [5.798, 0.552, 6.781], [4.508, 6.098, 11.34], [9.48, 3.697, 8.512], [8.848, 3.365, 5.402], [6.226, 4.691, 16.468], [4.233, 8.568, 7.071], [9.86, 9.046, 12.03], [8.838, 3.302, 9.956], [7.244, 10.468, 6.401], [8.555, 5.945, 5.632], [9.135, 7.288, 6.351], [2.618, 10.013, 10.526], [4.633, 2.136, 9.024], [8.223, 7.359, 7.71], [0.26, 7.228, 6.529], [1.817, 6.752, 6.564], [8.934, 8.699, 5.55], [8.371, 2.428, 11.28], [1.031, 1.337, 22.162], [4.669, 3.249, 15.862], [3.625, 3.087, 21.077], [10.34, 8.24, 18.374], [8.874, 6.587, 21.054], [2.828, 2.471, 15.565], [2.509, 4.836, 20.781], [3.811, 4.318, 17.592], [7.754, 4.838, 20.769], [0.845, 2.672, 15.82], [4.996, 3.091, 22.55], [7.438, 10.081, 22.587], [6.29, 1.335, 22.173], [3.969, 8.648, 16.727], [3.626, 6.589, 21.074], [5.423, 5.116, 18.399], [8.872, 10.087, 21.053], [2.183, 3.084, 22.598], [6.271, 3.226, 18.529], [0.999, 6.456, 17.953], [1.704, 1.815, 11.437], [6.291, 4.837, 22.17], [10.24, 3.086, 22.529], [1.035, 4.834, 22.164], [3.684, 4.889, 15.124], [3.924, 8.474, 14.056], [4.568, 1.436, 17.117], [5.036, 1.343, 20.591], [5.036, 8.337, 20.59], [7.439, 6.587, 22.584], [2.181, 6.587, 22.59], [3.904, 10.161, 18.966], [7.755, 8.336, 20.766], [10.283, 1.34, 20.572], [9.156, 3.153, 18.919], [1.087, 3.976, 17.431], [10.283, 8.341, 20.574], [9.191, 7.99, 16.726], [8.802, 4.957, 16.887], [6.292, 8.334, 22.168], [7.833, 6.697, 16.363], [7.439, 3.088, 22.586], [1.035, 8.338, 22.161], [7.662, 1.318, 17.709], [3.624, 10.09, 21.073], [4.995, 10.09, 22.545], [0.414, 7.98, 12.534], [2.18, 10.088, 22.594], [2.674, 0.112, 17.299], [6.672, 2.498, 15.124], [5.834, 1.066, 18.591], [6.437, 9.704, 18.505], [10.242, 6.588, 22.528], [4.995, 6.588, 22.55], [9.075, 6.605, 19.009], [5.007, 8.388, 18.448], [1.128, 4.601, 15.003], [2.302, 5.405, 16.602], [4.047, 6.592, 18.97], [10.153, 4.982, 18.461], [8.872, 3.088, 21.054], [9.666, 1.288, 18.26], [2.507, 1.339, 20.779], [10.283, 4.835, 20.576], [1.451, 9.286, 18.086], [2.51, 8.341, 20.78], [5.033, 4.842, 20.591], [6.388, 6.913, 17.785], [10.239, 10.093, 22.527], [7.754, 1.336, 20.775], [6.953, 7.604, 14.646], [7.66, 3.178, 16.841], [5.749, 9.137, 13.561], [1.06, 1.334, 17.458], [2.737, 3.664, 13.561], [9.062, 6.306, 14.158], [5.664, 8.542, 11.541], [8.414, 8.63, 12.754], [4.756, 2.939, 13.678], [9.723, 2.56, 12.173], [0.736, 6.482, 13.865], [6.233, 0.046, 10.439]]}, "structure_after_r2SCAN": {"cell_angstrom": [10.5, 10.5, 28.0], "elements": "O O O O O Si Si O O O O O O O Si O O Si O O O Si Si Si Si O O Si O O O Si O Si O O O O O O O Si O O O Si O Si O O Si Si O O Si O Si O O Si Si O O O Si O Si O O Si O Si Hf Hf Hf Hf Hf O O O O Hf O O Hf O Hf Hf Hf O O O O Hf O Hf O O O O O O O O O O O O O O O Hf Hf O Hf O Hf O O O Hf O Hf O O O O Hf O Hf O Hf Hf Hf O O O O O O O O O Hf Tm O Tm O O O O O Tm Tm", "tags": "1110111100111110000111101000101100000110110110000100000100101100011000012121212121222121221112221112222122112112122122121111221111112122122122111111111111", "positions_angstrom": [[0.403, 0.545, 9.59], [2.246, 5.48, 12.491], [2.411, 4.765, 10.096], [6.349, 4.383, 5.884], [6.914, 9.096, 9.134], [3.237, 8.299, 15.087], [2.916, 5.984, 11.094], [6.194, 0.493, 12.866], [3.03, 7.819, 6.236], [0.044, 4.913, 8.615], [8.082, 0.888, 10.644], [2.467, 9.72, 15.206], [10.461, -0.116, 12.421], [7.299, 2.872, 12.217], [0.497, 1.41, 12.37], [4.617, 9.996, 6.405], [5.6, 1.878, 5.89], [1.66, 4.864, 8.671], [2.139, 3.711, 7.639], [5.092, 2.015, 10.504], [7.052, 6.298, 12.144], [1.952, 0.899, 9.985], [2.459, 8.699, 9.54], [7.954, 4.515, 6.148], [5.911, 6.857, 11.084], [3.749, 8.804, 8.585], [10.024, 2.492, 7.57], [2.183, 3.877, 6.018], [3.033, 1.595, 8.958], [4.959, 3.397, 7.964], [1.177, 1.97, 13.714], [7.996, 6.977, 13.267], [3.728, 3.622, 5.588], [8.817, 10.15, 6.284], [9.662, 0.844, 5.553], [1.021, 2.878, 5.422], [1.15, 9.013, 8.583], [9.538, 9.683, 18.616], [6.403, 6.574, 9.57], [2.187, 6.271, 8.076], [9.707, 1.971, 16.045], [6.351, 2.066, 13.244], [5.723, 0.973, 8.363], [9.651, 8.795, 10.382], [2.418, 7.4, 10.498], [6.803, 7.678, 8.435], [1.872, 5.429, 5.609], [10.202, 9.527, 9.067], [5.679, 7.827, 7.266], [2.27, 6.997, 15.336], [5.149, 3.364, 6.336], [10.038, 2.383, 5.942], [9.385, 9.998, 7.786], [8.171, 4.303, 7.764], [5.798, 0.552, 6.781], [4.526, 6.011, 11.284], [9.48, 3.697, 8.512], [8.848, 3.365, 5.402], [6.522, 4.459, 16.2], [4.233, 8.568, 7.071], [9.921, 8.907, 12.0], [8.918, 3.318, 9.966], [7.244, 10.468, 6.401], [8.555, 5.945, 5.632], [9.135, 7.288, 6.351], [2.615, 9.994, 10.51], [4.626, 2.128, 9.001], [8.223, 7.359, 7.71], [0.26, 7.228, 6.529], [1.817, 6.752, 6.564], [8.934, 8.699, 5.55], [8.462, 2.332, 11.173], [1.302, 1.054, 21.837], [4.887, 3.003, 15.625], [3.896, 2.804, 20.752], [10.628, 7.966, 18.05], [9.145, 6.304, 20.729], [3.058, 2.228, 15.348], [2.78, 4.553, 20.456], [4.108, 4.001, 17.38], [8.025, 4.555, 20.444], [1.104, 2.485, 15.67], [5.267, 2.808, 22.225], [7.709, 9.798, 22.262], [6.561, 1.052, 21.848], [4.294, 8.457, 16.371], [3.897, 6.306, 20.749], [5.723, 4.842, 18.119], [9.143, 9.804, 20.728], [2.454, 2.802, 22.273], [6.544, 2.934, 18.207], [1.259, 6.198, 17.769], [1.751, 1.797, 11.348], [6.562, 4.554, 21.845], [10.512, 2.804, 22.204], [1.306, 4.551, 21.839], [3.912, 4.672, 14.942], [4.051, 8.195, 13.738], [4.837, 1.135, 16.802], [5.306, 1.06, 20.266], [5.307, 8.054, 20.265], [7.71, 6.304, 22.26], [2.452, 6.304, 22.266], [4.169, 9.889, 18.658], [8.026, 8.053, 20.441], [10.554, 1.057, 20.247], [9.402, 2.871, 18.614], [1.438, 3.724, 17.31], [10.554, 8.058, 20.249], [9.573, 7.636, 16.349], [9.108, 4.647, 16.569], [6.563, 8.051, 21.844], [8.104, 6.394, 16.126], [7.71, 2.805, 22.262], [1.306, 8.055, 21.836], [7.912, 1.024, 17.378], [3.895, 9.807, 20.748], [5.266, 9.807, 22.22], [0.436, 7.816, 12.527], [2.451, 9.804, 22.269], [2.926, -0.111, 17.006], [6.854, 2.225, 14.859], [6.1, 0.776, 18.272], [6.704, 9.419, 18.183], [10.513, 6.305, 22.203], [5.266, 6.306, 22.225], [9.299, 6.333, 18.676], [5.267, 8.116, 18.116], [1.355, 4.422, 14.911], [2.618, 5.192, 16.468], [4.266, 6.313, 18.609], [10.406, 4.704, 18.166], [9.143, 2.805, 20.729], [9.903, 0.997, 17.959], [2.778, 1.056, 20.454], [10.554, 4.552, 20.251], [1.732, 9.024, 17.783], [2.781, 8.058, 20.455], [5.304, 4.559, 20.266], [6.662, 6.646, 17.566], [10.51, 9.81, 22.202], [8.025, 1.053, 20.45], [7.063, 7.407, 14.577], [7.927, 2.893, 16.528], [5.9, 8.997, 13.502], [1.318, 1.092, 17.244], [2.879, 3.517, 13.348], [9.07, 6.034, 14.01], [5.734, 8.435, 11.49], [8.463, 8.475, 12.717], [4.893, 2.752, 13.48], [9.762, 2.386, 12.142], [0.779, 6.318, 13.873], [6.224, 0.028, 10.443]]}, "notes_on_the_results": {"known_limit": "Where our DFT code holds a lanthanide's 4f shell in the core, it uses pslibrary's PAW files with an added f projector. That projector was set by agreement with VASP, so a repeat in VASP isn't wholly independent. "}, "run_times": ["melt and quench of 2 cells with the learned potential PET-MAD, 64 runs (154 atoms): 1,906 to 5,126 s each on 4 vCPUs (AMD EPYC, Intel Xeon).", "r²SCAN relaxation in our DFT code, 128 runs (154 atoms): 114 to 823 s each on 16 vCPUs (AMD EPYC, Intel Xeon).", "HSE06 single point in our DFT code, 4 runs (154 atoms): 477 to 564 s each on 16 vCPUs (AMD EPYC)."]}